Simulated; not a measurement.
{"material": "amorphous SiO₂/largely crystalline HfO₂ with an oxide layer of Ti", "family": "dipole layers between amorphous silica and largely crystalline hafnia", "design": {"dopant": "Ti", "codopant": null, "share": 50}, "added_cations_1e14_per_cm2": {"Ti": 7.26}, "method": "Learned potentials made this structure. NEP89 quenched the two films, and PET-MAD relaxed them, and then, with every mass set to 25 u, melted the middle of the stack at 5000 K, held it at 3200 K for 4.5 ps, cooled it to 1400 K in 9 ps and then to 100 K, and relaxed it. r²SCAN at 500 eV (PAW, Γ point, dipole correction) then relaxed it for up to 12 steps, towards 0.12 eV/Å. Atoms tagged 0 stayed where the potentials put them, and those tagged 2 moved as one body. The undoped stacks' and crystalline oxides' values were calculated beforehand in the DFT code, with the same PAW files. A threshold shift is the vacuum step of a blank, which is the same stack with a layer of HfO₂, less this stack's.", "check_against_measurements": "This method missed its check: for six elements, differences between mean shifts were 0.32 V off, where 0.25 was allowed and predicting no change gives 0.44. That supports a large change's direction, and not its size. The other quantities are unchecked. Measured with Ti alone, in other stacks: about +0.25 V for 1 nm of its oxide (Maeng et al., Applied Physics Letters 96, 082905, 2010).", "limits": "There is no silicon channel, gate metal or fixed charge, and the layer was put at the interface by hand. The potentials have no explicit long-range electrostatics. PET-MAD's energies favour large dipoles more than r²SCAN's do, so it probably exaggerates differences between layers. The slab's free faces can set its gap. The melt's height is fixed by an assumed volume for each oxide, which the added thickness mostly repeats.", "note": "This is one small glass. Its step scatters from glass to glass by 0.6 to 1.2 V, depending on the layer, so only the mean of many is a prediction. A state's shares are as the DFT code divides it among the atoms, and another division would give other shares.", "zero_of_the_shifts": "The blank only adds HfO₂ to HfO₂, which should shift nothing, yet its vacuum step lies 0.26 ± 0.05 V from that of the stack with no layer, for an unknown cause. So the zero of these shifts is unsure by about that much, and those from the blank were mostly more negative than the measured ones. This layer's mean shift is negative from the blank and positive from the stack with no layer, so the calculation doesn't show which way it moves a threshold.", "threshold_shift_of_all_cells_V": {"mean": -0.029, "standard_error": 0.062, "cells": 127, "mean_from_the_stack_with_no_layer": 0.234}, "r2SCAN": {"vacuum_step_hafnia_less_silica_eV": -1.712, "slab_gap_eV": 3.462, "highest_filled_state_shares": {"O": 0.95, "Si": 0.0, "Hf": 0.03, "Ti": 0.01}, "lowest_empty_state_shares": {"O": 0.21, "Si": 0.01, "Hf": 0.02, "Ti": 0.76}, "threshold_shift_V": -0.113, "largest_force_left_eV_per_angstrom": 0.103, "dopants": {"Ti": {"effective_coordination_number": 4.19, "oxygen_bond_angstrom": 1.848, "share_of_its_oxygens_on_Si": 0.28, "share_of_its_oxygens_on_Hf": 0.66}}, "Si_O_Si_bridges": 42, "oxygens_on_one_Si": 12, "O_O_bonds": 0}, "structure_from_the_learned_potentials": {"cell_angstrom": [10.5, 10.5, 29.0], "elements": "O Si O O O O O O Si Si O O O Si O O O Si O O Si O O O Si Si O Si Si Si Si O O O O O O Si Si O Si O Si O O O O O Si Si O O O Si O O O Si O O Si O Si O O Si Si O O O O O Hf O O O Hf O O O O O O O O O Hf O Hf O O O O O O O Hf O O O O O Hf O Hf O O O Hf O Hf Hf Hf O O O Hf O Hf Hf O O O Hf Hf O Hf O Hf O O Hf O O O Hf O Hf Hf Hf O Hf O O O Ti O O O Ti Ti O O O Ti O O O O O O O Ti O O Ti Ti Ti", "tags": "110000110001111101010001101100011000100010010101110001001001010101101000212111222211222212122122111221111212222212121111211221222122111112122111111111111111111111111111", "positions_angstrom": [[8.862, 4.075, 11.901], [0.671, 1.272, 9.437], [7.84, 9.416, 5.769], [8.157, 5.403, 7.558], [1.144, 0.239, 6.015], [3.814, 4.537, 5.756], [7.235, 8.809, 10.2], [6.961, 0.956, 9.711], [5.002, 1.686, 6.291], [2.759, 5.348, 6.718], [5.724, 2.92, 5.545], [6.023, 9.813, 12.852], [4.976, 10.076, 10.384], [4.962, 0.109, 11.917], [5.499, 6.92, 12.667], [8.256, 6.718, 11.482], [7.448, 3.324, 9.066], [9.305, 5.504, 11.273], [1.737, 1.59, 8.137], [3.482, 10.273, 12.418], [8.158, 5.497, 5.93], [0.932, 2.723, 5.817], [3.029, 6.828, 6.137], [9.408, 5.173, 9.706], [0.65, 0.318, 14.882], [9.995, 9.21, 8.821], [9.793, 8.523, 10.251], [9.786, 2.726, 11.898], [6.322, 9.556, 6.335], [4.019, 7.942, 6.753], [8.679, 4.283, 8.608], [5.122, 5.812, 10.176], [0.247, 5.991, 11.792], [1.177, 5.092, 6.617], [6.14, 9.698, 7.952], [0.122, 8.522, 5.772], [1.269, 0.493, 13.314], [4.744, 5.787, 8.615], [5.435, 4.437, 6.0], [9.903, 0.354, 8.87], [4.689, 5.854, 11.766], [5.652, 0.36, 5.674], [0.051, 3.935, 6.395], [3.118, 2.601, 12.196], [9.838, 3.474, 7.79], [5.023, 2.899, 10.129], [8.956, 8.503, 7.808], [1.573, 0.489, 10.576], [1.921, 10.243, 11.972], [6.209, 2.302, 9.18], [4.578, 7.365, 8.189], [5.369, 8.294, 5.921], [9.338, 4.465, 5.441], [8.45, 8.301, 11.153], [8.583, 6.984, 5.53], [2.973, 9.179, 6.662], [10.401, 2.396, 10.388], [1.333, 9.26, 6.619], [5.412, 1.902, 7.836], [0.539, 3.166, 12.858], [9.041, 8.372, 6.186], [6.787, 1.047, 14.996], [1.845, 1.586, 6.518], [8.575, 9.143, 12.491], [5.596, 4.886, 7.562], [4.64, 2.923, 11.717], [6.356, 9.958, 9.517], [3.397, 1.702, 6.108], [1.524, 8.705, 11.824], [3.217, 5.222, 8.301], [0.969, 8.95, 8.176], [6.674, 5.241, 5.301], [6.507, 7.693, 23.273], [8.004, 3.967, 15.396], [10.463, 5.955, 23.646], [9.217, 8.85, 19.685], [8.688, 10.428, 18.39], [5.412, 10.221, 17.302], [2.405, 9.451, 23.693], [5.21, 9.442, 23.642], [2.724, 4.196, 21.869], [0.004, 4.206, 21.683], [4.37, 9.435, 20.089], [7.191, 4.348, 18.122], [2.406, 5.945, 23.687], [7.979, 0.696, 21.882], [6.505, 0.694, 23.269], [7.651, 9.447, 23.699], [8.365, 7.218, 18.442], [0.01, 0.698, 21.686], [1.41, 5.62, 19.591], [10.455, 2.458, 23.637], [2.729, 0.696, 21.878], [1.409, 2.869, 19.657], [5.26, 7.688, 21.684], [7.982, 7.701, 21.888], [3.038, 4.185, 19.495], [7.898, 8.967, 17.366], [5.73, 2.177, 17.973], [5.253, 4.192, 21.677], [2.399, 2.45, 23.688], [6.363, 7.484, 18.864], [5.044, 0.745, 19.302], [0.072, 0.54, 18.42], [3.419, 9.921, 16.627], [0.012, 7.712, 21.693], [3.397, 4.076, 17.622], [7.976, 4.202, 21.876], [3.844, 5.945, 22.16], [7.646, 2.447, 23.688], [9.094, 5.951, 22.172], [1.256, 4.199, 23.266], [9.768, 3.301, 15.943], [5.259, 0.689, 21.682], [0.77, 1.928, 15.278], [5.208, 5.938, 23.638], [0.597, 7.55, 19.684], [8.905, 2.746, 19.97], [10.337, 4.184, 19.552], [8.043, 0.141, 13.685], [5.204, 2.446, 23.635], [2.822, 3.957, 14.638], [4.419, 8.622, 15.266], [1.262, 7.701, 23.276], [1.256, 0.7, 23.271], [2.542, 6.188, 16.301], [3.845, 9.446, 22.165], [7.651, 5.944, 23.697], [9.089, 2.451, 22.163], [6.94, 8.384, 14.879], [10.461, 9.459, 23.657], [3.84, 2.446, 22.158], [3.982, 2.399, 20.067], [3.969, 5.998, 20.007], [7.152, 0.735, 19.393], [0.727, 6.566, 15.92], [0.08, 4.911, 15.212], [6.502, 4.195, 23.265], [1.523, 0.696, 19.622], [9.098, 9.451, 22.177], [2.73, 7.698, 21.881], [5.992, 8.086, 16.735], [1.085, 7.367, 14.166], [9.282, 6.043, 19.942], [1.597, 9.184, 19.838], [2.035, 2.68, 13.702], [7.666, 6.53, 16.72], [10.388, 7.317, 17.735], [8.904, 1.556, 12.594], [7.515, 2.605, 18.605], [5.553, 8.311, 13.849], [5.373, 3.577, 15.807], [10.106, 4.12, 17.645], [8.484, 1.832, 17.31], [4.676, 7.683, 19.508], [4.055, 8.1, 17.84], [5.272, 6.092, 16.138], [9.597, 10.415, 14.908], [3.068, 0.53, 18.353], [3.123, 6.211, 12.004], [5.462, 1.619, 12.24], [5.056, 4.359, 12.312], [6.791, 4.833, 16.39], [3.891, 1.075, 15.559], [1.571, 9.864, 15.792], [1.537, 7.022, 12.475], [5.518, 1.678, 16.085], [3.778, 4.835, 16.035]]}, "structure_after_r2SCAN": {"cell_angstrom": [10.5, 10.5, 29.0], "elements": "O Si O O O O O O Si Si O O O Si O O O Si O O Si O O O Si Si O Si Si Si Si O O O O O O Si Si O Si O Si O O O O O Si Si O O O Si O O O Si O O Si O Si O O Si Si O O O O O Hf O O O Hf O O O O O O O O O Hf O Hf O O O O O O O Hf O O O O O Hf O Hf O O O Hf O Hf Hf Hf O O O Hf O Hf Hf O O O Hf Hf O Hf O Hf O O Hf O O O Hf O Hf Hf Hf O Hf O O O Ti O O O Ti Ti O O O Ti O O O O O O O Ti O O Ti Ti Ti", "tags": "110000110001111101010001101100011000100010010101110001001001010101101000212111222211222212122122111221111212222212121111211221222122111112122111111111111111111111111111", "positions_angstrom": [[8.918, 3.969, 11.888], [0.719, 1.223, 9.43], [7.84, 9.416, 5.769], [8.157, 5.403, 7.558], [1.144, 0.239, 6.015], [3.814, 4.537, 5.756], [7.308, 8.778, 10.181], [7.034, 0.931, 9.674], [5.002, 1.686, 6.291], [2.759, 5.348, 6.718], [5.724, 2.92, 5.545], [6.172, 9.731, 12.833], [5.07, 10.041, 10.39], [5.074, 0.023, 11.937], [5.619, 6.79, 12.586], [8.271, 6.615, 11.419], [7.448, 3.324, 9.066], [9.339, 5.409, 11.27], [1.737, 1.59, 8.137], [3.59, 10.131, 12.384], [8.158, 5.497, 5.93], [0.932, 2.723, 5.817], [3.029, 6.828, 6.137], [9.461, 5.123, 9.701], [0.938, 0.098, 14.823], [9.995, 9.21, 8.821], [9.851, 8.456, 10.222], [9.869, 2.64, 11.885], [6.322, 9.556, 6.335], [4.019, 7.942, 6.753], [8.679, 4.283, 8.608], [5.171, 5.741, 10.154], [0.264, 5.897, 11.822], [1.177, 5.092, 6.617], [6.14, 9.698, 7.952], [0.122, 8.522, 5.772], [1.402, 0.348, 13.225], [4.744, 5.787, 8.615], [5.435, 4.437, 6.0], [9.903, 0.354, 8.87], [4.758, 5.733, 11.737], [5.652, 0.36, 5.674], [0.051, 3.935, 6.395], [3.14, 2.473, 12.063], [9.838, 3.474, 7.79], [5.068, 2.814, 10.128], [8.956, 8.503, 7.808], [1.638, 0.378, 10.515], [2.043, 10.111, 11.882], [6.247, 2.264, 9.16], [4.578, 7.365, 8.189], [5.369, 8.294, 5.921], [9.338, 4.465, 5.441], [8.511, 8.191, 11.101], [8.583, 6.984, 5.53], [2.973, 9.179, 6.662], [10.514, 2.36, 10.392], [1.333, 9.26, 6.619], [5.412, 1.902, 7.836], [0.583, 3.029, 12.91], [9.041, 8.372, 6.186], [7.078, 0.796, 14.983], [1.845, 1.586, 6.518], [8.698, 8.956, 12.476], [5.596, 4.886, 7.562], [4.684, 2.816, 11.697], [6.427, 9.934, 9.504], [3.397, 1.702, 6.108], [1.632, 8.576, 11.74], [3.217, 5.222, 8.301], [0.969, 8.95, 8.176], [6.674, 5.241, 5.301], [6.948, 7.249, 23.135], [8.316, 3.643, 15.253], [10.904, 5.51, 23.508], [9.593, 8.474, 19.599], [9.08, 10.048, 18.291], [5.746, 9.841, 17.208], [2.846, 9.007, 23.556], [5.651, 8.998, 23.505], [3.165, 3.751, 21.732], [0.445, 3.762, 21.545], [4.779, 9.011, 19.965], [7.538, 3.985, 17.992], [2.847, 5.501, 23.55], [8.421, 0.252, 21.744], [6.947, 0.25, 23.132], [8.093, 9.003, 23.561], [8.734, 6.83, 18.347], [0.452, 0.253, 21.548], [1.825, 5.204, 19.467], [10.897, 2.014, 23.499], [3.17, 0.252, 21.74], [1.816, 2.454, 19.501], [5.702, 7.243, 21.547], [8.423, 7.256, 21.751], [3.456, 3.757, 19.367], [8.274, 8.598, 17.279], [6.093, 1.825, 17.883], [5.694, 3.748, 21.539], [2.841, 2.006, 23.55], [6.728, 7.095, 18.732], [5.438, 0.32, 19.175], [0.474, 0.126, 18.302], [3.726, 9.586, 16.525], [0.453, 7.268, 21.556], [3.732, 3.719, 17.478], [8.417, 3.758, 21.738], [4.285, 5.5, 22.022], [8.088, 2.003, 23.55], [9.535, 5.506, 22.035], [1.697, 3.755, 23.128], [10.073, 3.003, 15.834], [5.7, 0.245, 21.544], [1.127, 1.687, 15.255], [5.65, 5.494, 23.5], [1.007, 7.12, 19.555], [9.327, 2.328, 19.828], [10.761, 3.77, 19.419], [8.301, -0.026, 13.652], [5.646, 2.001, 23.497], [3.117, 3.688, 14.54], [4.706, 8.309, 15.177], [1.703, 7.256, 23.138], [1.698, 0.255, 23.133], [2.853, 5.886, 16.18], [4.286, 9.002, 22.027], [8.093, 5.499, 23.559], [9.53, 2.007, 22.025], [7.234, 8.131, 14.783], [10.903, 9.014, 23.519], [4.281, 2.002, 22.021], [4.395, 1.977, 19.937], [4.396, 5.546, 19.874], [7.537, 0.37, 19.256], [1.033, 6.26, 15.821], [0.41, 4.606, 15.111], [6.943, 3.75, 23.127], [1.898, 0.273, 19.531], [9.539, 9.006, 22.039], [3.171, 7.254, 21.743], [6.348, 7.757, 16.634], [1.304, 7.213, 14.134], [9.693, 5.636, 19.817], [2.001, 8.755, 19.718], [2.153, 2.531, 13.62], [8.031, 6.192, 16.598], [10.745, 6.96, 17.63], [9.027, 1.414, 12.524], [7.904, 2.244, 18.495], [5.822, 8.153, 13.762], [5.689, 3.284, 15.707], [10.418, 3.828, 17.531], [8.88, 1.49, 17.21], [5.037, 7.261, 19.37], [4.408, 7.712, 17.731], [5.611, 5.777, 16.046], [9.864, 10.272, 14.872], [3.44, 0.128, 18.273], [3.195, 6.072, 11.966], [5.506, 1.544, 12.284], [5.102, 4.247, 12.303], [7.135, 4.516, 16.276], [4.196, 0.743, 15.518], [1.878, 9.613, 15.666], [1.625, 6.901, 12.414], [5.79, 1.414, 16.036], [4.108, 4.545, 15.925]]}, "run_times": ["melt and quench of 2 cells with the learned potential PET-MAD, 64 runs (168 atoms): 2,288 to 5,323 s each on 4 vCPUs (AMD EPYC, Intel Xeon).", "r²SCAN relaxation, 128 runs (168 atoms): 71 to 881 s each on 16 vCPUs (AMD EPYC, Intel Xeon).", "HSE06 single point, 4 runs (168 atoms): 429 to 846 s each on 16 vCPUs (AMD EPYC, Intel Xeon)."]}